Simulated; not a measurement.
{"formula": "LiAcMgSe3", "space_group": "P2_1/m", "property": "electric field gradients and quadrupole couplings", "method": {"name": "r²SCAN", "program": "dft", "known_error": "In our tests on 74 crystals, 83 quadrupole couplings of various elements lay typically 10% from the measured ones, and within 25% four times in five, though small ones can be far off."}, "notes": ["The gradients are for atoms at rest. Vzz is the tensor's principal value of largest size. A coupling is the size of eQVzz/h, for the isotope's tabulated quadrupole moment Q (Stone, IAEA, INDC(NDS)-0833, 2021). A site's number counts its element's sites in the structure's order.", "We haven't compared a gradient at Ac with measurement, so the known error doesn't cover it.", "The values leave out spin–orbit coupling.", "The remaining notes are on the crystal's structure and ground state.", "The gap in r²SCAN is typically 20 to 30% too narrow, by our tests."], "structure": {"cell": {"a": 8.161, "b": 4.162, "c": 8.996, "beta": 105.68}, "sites": [["Li", "2e", 0.0984, 0.25, 0.0972], ["Mg", "2e", 0.6676, 0.25, 0.6515], ["Ac", "2e", 0.2043, 0.25, 0.7429], ["Se", "2e", 0.1014, 0.25, 0.3703], ["Se", "2e", 0.5546, 0.25, 0.3432], ["Se", "2e", 0.7715, 0.25, 0.9789]], "relaxed_in": "r²SCAN", "starting_structure": "a calculated one from the Alexandria database"}, "values": {"sites": {"Li": {"Vzz_1e21_V_per_m2": 0.021, "asymmetry": 0.35, "isotope": "7Li", "quadrupole_coupling_size_MHz": 0.02, "highest_NQR_line_MHz": 0.01}, "Mg": {"Vzz_1e21_V_per_m2": -0.61, "asymmetry": 0.51, "Vzz_axis": "towards a neighbouring Se", "isotope": "25Mg", "quadrupole_coupling_size_MHz": 2.91, "highest_NQR_line_MHz": 0.835}, "Ac": {"Vzz_1e21_V_per_m2": 14.1, "asymmetry": 0.72}, "Se1": {"Vzz_1e21_V_per_m2": -4.73, "asymmetry": 0.67}, "Se2": {"Vzz_1e21_V_per_m2": -4.07, "asymmetry": 0.71}, "Se3": {"Vzz_1e21_V_per_m2": 4.92, "asymmetry": 0.19}}}, "ground_state": {"method": "r²SCAN", "program": "dft", "energy_above_hull_meV_per_atom": 47, "magnetic_order": "none"}, "run_times": {"this_property": ["r²SCAN single point with electric field gradients (12 atoms, 144 k-points): 61 s on 4 vCPUs (Intel Xeon)."]}}